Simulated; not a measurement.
{"formula": "BaMgP2O7", "space_group": "P2_1/c", "property": "Seebeck coefficient against doping and temperature", "of": {"carriers": "electrons"}, "method": {"name": "Boltzmann equation at a constant relaxation time, on r²SCAN's bands with spin–orbit coupling", "program": "The DFT code and BoltzTraP2 26.3.1", "known_error": "In our only tests with gaps over 1 eV in r²SCAN, on three oxides and TiCoSb, whose gaps reach 2.2 eV, it fell short of all 14 measured coefficients, typically by a third. Our checks add no k-points between the lines that a note describes, so a value can occasionally be off by several times what they show, above all where many bands cross near an edge, as in a supercell."}, "notes": ["Each mass is that of one parabolic band with as many electrons and the same conductivity or Seebeck coefficient.", "The values without an axis are for grains of all orientations side by side. In so low a symmetry the axes are the conductivity's principal ones, which are found anew at each doping and temperature.", "While one sign of carrier conducts, the coefficient depends on how the relaxation time changes with energy, and not on its length. The second set of values has scattering in proportion to the density of states, which in doped crystals missed measurements by more, nearly always falling short, and sometimes had the wrong sign.", "The highest power factor is sought among the dopings of 10¹⁷ to 10²¹ per cm³ that give the coefficient the carriers' own sign, and leave the Fermi level within 0.5 eV of the gap.", "Doping only moves the Fermi level in the static crystal's bands, which is crude at 10²¹ per cm³. Phonon drag and polarons are left out, and whether the crystal can be so doped or so heated isn't calculated.", "The remaining notes are on the crystal's structure and ground state.", "The gap in r²SCAN is typically 20 to 30% too narrow, by our tests."], "caution": "Some of these results are doubtful; see the notes after them.", "structure": {"cell": {"a": 5.494, "b": 8.567, "c": 13.722, "beta": 112.14}, "sites": [["Ba", "4e", 0.0569, 0.3737, 0.2967], ["Mg", "4e", 0.3339, 0.1643, 0.1243], ["P", "4e", 0.3047, 0.6848, 0.5182], ["P", "4e", 0.3978, 0.5615, 0.1683], ["O", "4e", 0.0664, 0.655, 0.4189], ["O", "4e", 0.2543, 0.6423, 0.0554], ["O", "4e", 0.2934, 0.6353, 0.2471], ["O", "4e", 0.3094, 0.0978, 0.2917], ["O", "4e", 0.3266, 0.5774, 0.6095], ["O", "4e", 0.3244, 0.1084, 0.6531], ["O", "4e", 0.4385, 0.1888, 0.9997]], "relaxed_in": "r²SCAN", "starting_structure": "a measured one from the Crystallography Open Database"}, "values": {"net_doping_per_cm3": [1e+18, 1e+19, 1e+20, 1e+21], "seebeck_coefficient_microvolt_per_K": {"300 K": [-409, -218, -71, null], "600 K": [-499, -304, -128, null], "900 K": [-553, -356, -171, null]}, "seebeck_coefficient_with_scattering_by_density_of_states_microvolt_per_K": {"300 K": [-364, -176, -46, null], "600 K": [-452, -257, -90, null], "900 K": [-502, -306, -126, null]}, "seebeck_coefficient_by_axis_microvolt_per_K": {"best conducting": {"300 K": [-409, -218, -72, null], "600 K": [-500, -304, -130, null], "900 K": [-554, -357, -172, null]}, "second": {"300 K": [-409, -218, -71, null], "600 K": [-499, -303, -128, null], "900 K": [-552, -355, -170, null]}, "third": {"300 K": [-408, -217, -71, null], "600 K": [-498, -303, -127, null], "900 K": [-552, -355, -171, null]}}, "conductivity_over_relaxation_time_1e18_per_ohm_m_s": {"300 K": [0.053, 0.53, 5.1, null], "600 K": [0.052, 0.52, 5.0, null], "900 K": [0.05, 0.5, 4.9, null]}, "conductivity_over_relaxation_time_by_axis_1e18_per_ohm_m_s": {"best conducting": {"300 K": [0.06, 0.59, 5.7, null], "600 K": [0.058, 0.58, 5.6, null], "900 K": [0.057, 0.56, 5.5, null]}, "second": {"300 K": [0.051, 0.51, 4.8, null], "600 K": [0.049, 0.49, 4.7, null], "900 K": [0.047, 0.47, 4.6, null]}, "third": {"300 K": [0.05, 0.5, 4.8, null], "600 K": [0.048, 0.48, 4.6, null], "900 K": [0.047, 0.46, 4.5, null]}}, "fermi_level_above_the_conduction_band_bottom_eV": {"300 K": [-0.06, 0.01, 0.14, null], "600 K": [-0.17, -0.05, 0.13, null], "900 K": [-0.3, -0.12, 0.1, null]}, "conductivity_mass_in_electron_masses": {"300 K": [0.53, 0.53, 0.55, null], "600 K": [0.54, 0.55, 0.56, null], "900 K": [0.56, 0.56, 0.58, null]}, "seebeck_mass_in_electron_masses": {"300 K": [0.52, 0.52, 0.53, null], "600 K": [0.52, 0.52, 0.53, null], "900 K": [0.53, 0.53, 0.53, null]}, "highest_power_factor_over_relaxation_time_1e10_W_per_m_K2_s": {"300 K": 3.0, "600 K": 8.2, "900 K": 15}, "doping_at_that_power_factor_per_cm3": {"300 K": 3e+19, "600 K": 9e+19, "900 K": 2e+20}, "seebeck_coefficient_at_that_power_factor_microvolt_per_K": {"300 K": -129, "600 K": -136, "900 K": -139}, "gap_of_these_bands_eV": 6.18}, "ground_state": {"method": "r²SCAN", "program": "dft", "energy_above_hull_meV_per_atom": 0, "magnetic_order": "none"}, "notes_on_the_results": {"notes": ["The bands have a gap of 6.18 eV, against a gap of 6.18 eV without spin–orbit coupling.", "The sums count the calculated bands' states within 1.2 eV of the band edges, with BoltzTraP2's limit on the Fermi function's argument (fd._FD_XMAX) set to 60. For the second set, our script finds the mean squared velocity at each energy in bins of 0.005 meV, on up to eight randomly shifted k-meshes.", "BoltzTraP2 interpolated the bands from 520 k-points that symmetry leaves distinct, and misses further points near the edges by about 1 meV. The crystal's lattice planes lie up to 12.7 Å apart, so each k-point near a band edge was put on a line of 16 across the zone, at right angles to those planes. As a check, the sums were repeated with lines of half as many, and with a Fourier series that is smoother from one line to the next, each time with other random shifts. That changes the given tables of Seebeck coefficients and conductivities by 1% or less, with a coefficient's size taken as at least 86 μV/K and at most 500.", "A null Seebeck coefficient at one doping is where the Fermi level would lie over 0.5 eV beyond the gap, which wasn't calculated."]}, "run_times": {"this_property": ["r²SCAN+SOC single point with band energies, 3 runs (44 atoms, 20 k-points): from 73 s (bands at 22 k-points) to 3.6 min (bands at 65 k-points) on 16 vCPUs (Intel Xeon), summing to 7.2 min.", "r²SCAN+SOC single point with band energies, 3 runs (44 atoms, 20 k-points): from 7.9 min (bands at 140 k-points) to 8.4 min (bands at 139 k-points) on 16 vCPUs (Intel Xeon), summing to 24 min.", "BoltzTraP2, band interpolation and Boltzmann transport, 3 runs (44 atoms, 27 bands): from 22 s (264 irreducible k-points) to 31 s (520 irreducible k-points) on 4 vCPUs (AMD EPYC), summing to 80 s.", "Together these used 8.5 vCPU-hours."]}}